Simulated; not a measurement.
{"formula": "Mn2PdPt3", "space_group": "Pmc2_1", "property": "Bader charges", "method": {"name": "r²SCAN, with Bader's analysis of the density", "program": "our DFT code", "known_error": "In our tests on over 100 crystals, our DFT code's and VASP's mean charges of an element differed by 0.01 e in the median, and by about 0.3 e at most, in perchlorates, where our DFT code's match a calculation with all the electrons."}, "notes": ["Sites are numbered by element in the order of the structure's list, and are given only where an element's atoms differ by 0.05 e or more.", "A Bader charge is not an oxidation state: in a salt it's usually smaller, and in an alloy it also counts how the atoms share the space.", "Our own script averages the atoms' charges, and gives any maximum of the density on a bond between two like atoms of a non-metal or metalloid to those atoms.", "Electrons between the atoms, as in an electride, count as an atom's unless the density has a maximum there.", "The values leave out spin–orbit coupling.", "The remaining notes are on the crystal's structure and ground state.", "r²SCAN can give a metal moments that are too large, or that the real one lacks, and can choose the wrong order.", "r²SCAN's large moments on Mn made several metals' volumes over 5% too large in our tests."], "values": {"mean_charges_e": {"Mn": 1.02, "Pd": -0.3, "Pt": -0.58}, "charges_of_unlike_sites_e": {"Pt1": -0.56, "Pt2": -0.53, "Pt3": -0.66}, "mean_basin_volumes_Å3": {"Mn": 10.2, "Pd": 15.7, "Pt": 17.8}}, "structure": {"cell": {"a": 3.939, "b": 8.23, "c": 5.513}, "sites": [["Mn", "2a", 0, 0.1603, 0], ["Mn", "2b", 0.5, 0.341, 0.2743], ["Pd", "2a", 0, 0.4902, 0.0285], ["Pt", "2a", 0, 0.1715, 0.5043], ["Pt", "2b", 0.5, 0.01, 0.2476], ["Pt", "2b", 0.5, 0.33, 0.7702]], "relaxed_in": "r²SCAN", "starting_structure": "a calculated one from the Alexandria database"}, "ground_state": {"method": "r²SCAN", "program": "our DFT code", "energy_above_hull_meV_per_atom": 7, "magnetic_order": "ferrimagnetic"}, "notes_on_the_results": {"notes": ["The remaining notes are on the crystal's structure and ground state.", "Its opposed Mn moments are equal, as in an antiferromagnet, and it counts as ferrimagnetic only because no symmetry relates their sites."]}, "run_times": {"this_property": ["Our DFT code, r²SCAN single point with Bader charges (12 atoms, 500 k-points, spin-polarised): 59 s on 16 vCPUs (AMD EPYC)."]}}